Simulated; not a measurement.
{"formula": "LaScGa3", "space_group": "Cmcm", "property": "relaxed structure and formation energy", "method": {"name": "r²SCAN", "program": "dft", "known_error": "On alloys and other crystals with few anions or none in our tests, it missed measured formation enthalpies by 0.05 eV per atom and volumes by 1.5% on average. Its competing phases and elements may have used any of our builds. Put on one zero, their energies agreed within 0.13 meV per atom in nine of ten, but about one magnetic run in fifty ended in another state."}, "notes": ["A learned potential took the relaxation's first steps, and DFT finished it. No distortion of lower symmetry was looked for, except any that an order of spins or orbitals brings, so the crystal may be unstable against one.", "The hull is built from a list of measured and predicted phases of these elements, in the same method. Most of those were relaxed by a learned potential and then loosely by DFT, which in a few left the potential's cell as it was.", "In our tests the cohesive energies of 22 transition metals missed by 0.4 eV per atom on average, and a compound carries its elements' errors in proportion.", "The states at the Fermi level are averaged over about 0.1 eV.", "A label such as Ga1 counts that element's sites, in the structure's order.", "The formation energy is relative to double hcp La, hcp Sc (ferromagnetic in r²SCAN, unlike the real metal; the moments lower that metal by about 40 meV per Sc atom) and α-Ga.", "Our list of phases has no other structure of this formula, so none was compared."], "structure": {"cell": {"a": 4.307, "b": 25.057, "c": 4.159}, "sites": [["La", "4c", 0, 0.0772, 0.25], ["Sc", "4c", 0, 0.7956, 0.25], ["Ga", "4c", 0, 0.3739, 0.25], ["Ga", "4c", 0, 0.4748, 0.25], ["Ga", "4c", 0, 0.6834, 0.25]], "relaxed_in": "r²SCAN", "before_relaxation": {"source": "a calculated one from the Alexandria database", "space_group": "Cmcm", "cell": {"a": 4.267, "b": 25.267, "c": 4.197}, "sites": [["La", "4c", 0, 0.0771, 0.25], ["Sc", "4c", 0, 0.7953, 0.25], ["Ga", "4c", 0, 0.374, 0.25], ["Ga", "4c", 0, 0.4747, 0.25], ["Ga", "4c", 0, 0.6836, 0.25]]}}, "values": {"formation_energy_eV_per_atom": -0.726, "energy_above_hull_meV_per_atom": 39, "cohesive_energy_eV_per_atom": 4.02, "band_gap_eV": 0.0, "states_at_fermi_level_per_eV_per_atom": 0.39, "unenhanced_sommerfeld_coefficient_mJ_per_K2_per_mol_of_atoms": 0.91, "density_g_per_cm3": 5.82, "volume_Å3_per_atom": 22.44, "magnetic_order": "none", "dimensions_of_bonding": 3, "is_polar": false, "nearest_neighbours_Å": {"Ga–Ga": 2.43, "Sc–Ga": 2.81, "La–Ga": 3.23}, "neighbours": {"La": "12 Ga at 3.23 to 3.42 Å and 2 Sc at 3.81 Å", "Sc": "7 Ga (1 at 2.81, 2 at 2.91 and 4 at 3.04 Å), 4 Sc at 3.77 Å and 2 La at 3.81 Å", "Ga1": "3 Ga at 2.53 Å, 2 Sc at 2.91 Å and 4 La at 3.23 Å", "Ga2": "3 Ga (2 at 2.43 and 1 at 2.53 Å) and 6 La (4 at 3.26 and 2 at 3.35 Å)", "Ga3": "2 Ga at 2.53 Å (111° apart), 5 Sc (1 at 2.81 and 4 at 3.04 Å) and 2 La at 3.42 Å"}, "lowest_mixture_of_other_formulas": [{"formula": "LaGa2", "space_group": "P6/mmm", "share_of_atoms": 0.6, "formation_energy_eV_per_atom": -0.819, "structure_is_from": "the Materials Project"}, {"formula": "ScGa", "space_group": "Cmcm", "share_of_atoms": 0.4, "formation_energy_eV_per_atom": -0.683, "structure_is_from": "the Materials Project"}], "energy_above_that_mixture_meV_per_atom": 39}, "notes_on_the_results": {"notes": ["No lower state came from starting with parallel or opposed spins."]}, "run_times": {"relaxation_and_ground_state": ["The learned potential PET-MAD, first guess at the structure, which DFT may not use (10 atoms): 17 s on 4 vCPUs (AMD EPYC).", "r²SCAN single point, 10 runs (10 atoms): from 12 s (144 k-points, light settings) to 28 s (144 k-points, spin-polarised, light settings) on 4 vCPUs (AMD EPYC), summing to 3.1 min.", "r²SCAN single point, 4 runs (20 atoms, spin-polarised, light settings): from 12 s (72 k-points) to 22 s (135 k-points) on 16 vCPUs (AMD EPYC), summing to 70 s.", "r²SCAN relaxation (10 atoms, 243 k-points, 6 steps): 14 s on 16 vCPUs (AMD EPYC).", "r²SCAN single point with band energies (10 atoms, 196 k-points, bands at 198 k-points): 9 s on 16 vCPUs (AMD EPYC).", "Together these used 38 vCPU-minutes."]}}